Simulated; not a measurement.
{"formula": "NaBaScBr6", "space_group": "P-31c", "property": "orbital make-up of the electronic states", "method": {"name": "r²SCAN+rVV10, with Löwdin's projections of the states", "program": "our DFT code", "known_error": "In our tests on 61 crystals, our DFT code and VASP agreed within 0.05 eV on a centre and 1 point on a share nine times in ten, but another choice of orbitals often changes a share by 10 to 60% of itself, and typically moves a centre by 0.1 eV, or by 0.3 for an early metal's d and 0.7 for a metal's p."}, "notes": ["Our DFT code projects the states on free atoms' orbitals, made orthogonal by Löwdin's method, and our own script averages over energy, so counts and shares are approximate.", "A shell's centre is the mean energy of the middle 80% of its filled states, over all its element's atoms, and its marks are the means around their 10% and 90% points. Its count includes its share of the bonds, so a formally empty shell has one too.", "Energies are from the valence-band top, and states are counted down to −17 eV. A shell may have gaps between its marks, so its centre is a mean and needn't be a level. Weight in a distant band can pull a mark far out, and the centre too.", "The shares of the highest filled and the lowest empty state are means over any states that are degenerate with them. Those within 0.3 eV can differ, since a flatter band nearby can outweigh that state.", "The rest of the states lies in shells that aren't named, such as most elements' outer s, or in no orbital, as between the atoms. Most metals' empty p shells aren't projected on, so their neighbours' counts and shares take in part of that weight.", "The empty d shell of Ba is projected on for the shares, and not for the counts.", "The d shells of Ba and Sc are wide enough to take in part of the neighbours' states, so their weight in the filled states can be too high.", "These states are calculated without spin–orbit coupling, which would split Ba 5p and Br 4p.", "The remaining notes are on the crystal's structure and ground state.", "The gap of a halide in r²SCAN+rVV10 is typically 25 to 35% too narrow, by our tests."], "structure": {"cell": {"a": 7.239, "c": 13.366}, "sites": [["Na", "2c", "1/3", "2/3", 0.25], ["Ba", "2b", 0, 0, 0], ["Sc", "2d", "2/3", "1/3", 0.25], ["Br", "12i", 0.0256, 0.3793, 0.6343]], "relaxed_in": "r²SCAN+rVV10", "starting_structure": "a calculated one from the Alexandria database"}, "values": {"filled_shells": {"Ba 5p": {"electrons_per_atom": 6.0, "centre_eV": -11.25, "lower_mark_eV": -11.8, "upper_mark_eV": -11.2}, "Sc 3d": {"electrons_per_atom": 1.5, "centre_eV": null, "lower_mark_eV": null, "upper_mark_eV": -1.1}, "Br 4p": {"electrons_per_atom": 5.6, "centre_eV": -1.15, "lower_mark_eV": -2.2, "upper_mark_eV": -0.2}}, "shares_within_0.3_eV_of_the_valence_band_top_percent": {"Br 4p": 98, "Ba 5d": 1, "the rest": 1}, "shares_within_0.3_eV_of_the_conduction_band_bottom_percent": {"Sc 3d": 87, "Br 4p": 8, "Ba 5d": 2, "the rest": 3}, "shares_of_the_highest_filled_state_percent": {"Br 4p": 99, "Ba 5d": 1}, "shares_of_the_lowest_empty_state_percent": {"Sc 3d": 87, "Br 4p": 5, "Ba 5d": 4, "the rest": 5}}, "ground_state": {"method": "r²SCAN+rVV10", "program": "our DFT code", "energy_above_hull_meV_per_atom": 55, "magnetic_order": "none"}, "notes_on_the_results": {"notes": ["Part of Sc 3d lies far down, among the s bands, which pull its lower mark down to −8.4 eV, and can pull its centre too, which comes out at −1.87 eV, so neither is given as a value.", "The highest energy at which Ba 5p holds most of the states is −11.17 eV, and the next band begins 8.35 eV above that."]}, "run_times": {"this_property": ["Our DFT code, r²SCAN+rVV10 single point with density of states, 2 runs (18 atoms, 48 k-points, 405-point k-mesh for the density of states): 50 to 56 s each on 16 vCPUs (Intel Xeon).", "Of these, the runs added for the analysis of the shells (methods run: r²SCAN+rVV10) used 15 vCPU-minutes.", "Of these, the runs added for the analysis of the band edges (methods run: r²SCAN+rVV10) used 13 vCPU-minutes.", "A calculation may also rest on runs that weren't added for it."]}}